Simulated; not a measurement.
{"formula": "HgCrO4", "space_group": "P2_1/c", "property": "electric field gradients and quadrupole couplings", "method": {"name": "r²SCAN", "program": "dft", "known_error": "These runs use's own PAW data, which differ from the ground state's."}, "notes": ["The gradients are for atoms at rest. Vzz is the tensor's principal value of largest size. A coupling is the size of eQVzz/h, for the isotope's tabulated quadrupole moment Q (Stone, IAEA, INDC(NDS)-0833, 2021). A site's number counts its element's sites in the structure's order.", "Spin–orbit coupling is left out, which can move the gradients at and beside Hg. In our tests it moved some heavy elements' by next to nothing, and Bi's in Bi₂Se₃ by over half.", "We haven't compared a gradient at Hg with measurement, so the known error doesn't cover it.", "The remaining notes are on the crystal's structure and ground state.", "The gap in r²SCAN is typically 20 to 30% too narrow, by our tests."], "structure": {"cell": {"a": 5.502, "b": 8.553, "c": 8.868, "beta": 123.84}, "sites": [["Hg", "4e", 0.0898, 0.0376, 0.3372], ["Cr", "4e", 0.386, 0.6885, 0.6628], ["O", "4e", 0.1991, 0.6417, 0.1083], ["O", "4e", 0.2294, 0.5723, 0.4929], ["O", "4e", 0.2819, 0.2212, 0.7782], ["O", "4e", 0.4003, 0.6089, 0.841]], "relaxed_in": "r²SCAN", "starting_structure": "a calculated one from the Materials Project"}, "values": {"sites": {"Hg": {"Vzz_1e21_V_per_m2": -35.0, "asymmetry": 0.32, "Vzz_axis": "towards a neighbouring O", "isotope": "201Hg", "quadrupole_coupling_size_MHz": 328, "highest_NQR_line_MHz": 167}, "Cr": {"Vzz_1e21_V_per_m2": 2.25, "asymmetry": 0.49, "isotope": "53Cr", "quadrupole_coupling_size_MHz": 8.17, "highest_NQR_line_MHz": 4.24}, "O1": {"Vzz_1e21_V_per_m2": 7.89, "asymmetry": 0.74, "isotope": "17O", "quadrupole_coupling_size_MHz": 4.89, "highest_NQR_line_MHz": 1.35}, "O2": {"Vzz_1e21_V_per_m2": -3.9, "asymmetry": 0.76, "isotope": "17O", "quadrupole_coupling_size_MHz": 2.41, "highest_NQR_line_MHz": 0.664}, "O3": {"Vzz_1e21_V_per_m2": -4.67, "asymmetry": 0.48, "isotope": "17O", "quadrupole_coupling_size_MHz": 2.89, "highest_NQR_line_MHz": 0.833}, "O4": {"Vzz_1e21_V_per_m2": 6.19, "asymmetry": 0.42, "isotope": "17O", "quadrupole_coupling_size_MHz": 3.83, "highest_NQR_line_MHz": 1.11}}}, "ground_state": {"method": "r²SCAN", "program": "dft", "energy_above_hull_meV_per_atom": 0, "magnetic_order": "none"}, "run_times": {"this_property": ["r²SCAN single point with electric field gradients (24 atoms, 120 k-points): 72 s on 4 vCPUs (Intel Xeon)."]}}